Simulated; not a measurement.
{"formula": "Hf3Co6Ga2", "space_group": "Im-3m", "property": "electric field gradients and quadrupole couplings", "method": {"name": "r²SCAN", "program": "dft", "known_error": "In our tests on 74 crystals, none a known magnet or with a U, 83 quadrupole couplings lay typically 10% from the measured ones, but small ones can be far off, and in four salts with nearly degenerate d orbitals Fe's Mössbauer splittings were mostly 1.6 to 3 times too large."}, "notes": ["The gradients are for atoms at rest. Vzz is the tensor's principal value of largest size. A coupling is the size of eQVzz/h, for the isotope's tabulated quadrupole moment Q (Stone, IAEA, INDC(NDS)-0833, 2021).", "Spin–orbit coupling is left out, which can move the gradients at and beside Hf. In our tests it moved some heavy elements' by next to nothing, and Bi's in Bi₂Se₃ by over half.", "The gradients are those of the magnetic state, whose order, uneven filling of the orbitals or slight distortion can give a site a gradient or an asymmetry that the structure's symmetry forbids. Where it makes a site's atoms differ, the largest is given. An NQR line leaves out the hyperfine field of that order, which would split it.", "The remaining notes are on the crystal's structure and ground state.", "r²SCAN puts the magnetic metals Cr, Fe and Co too low in energy beside many of their compounds, so one that has been made can seem unstable, most of all where that element is among its competing phases.", "r²SCAN can give a metal moments that are too large, or that the real one lacks, and can choose the wrong order."], "caution": "Some of these results are doubtful; see the notes after them.", "structure": {"cell": {"a": 8.514}, "sites": [["Hf", "12e", 0.2838, 0, 0], ["Co", "24h", 0, 0.3429, 0.3429], ["Ga", "8c", 0.25, 0.25, 0.25]], "relaxed_in": "r²SCAN", "starting_structure": "a calculated one from the Alexandria database"}, "values": {"sites": {"Hf": {"Vzz_1e21_V_per_m2": 3.29, "asymmetry": 0.0, "isotope": "177Hf", "quadrupole_coupling_size_MHz": 268, "highest_NQR_line_MHz": 57.4}, "Co": {"Vzz_1e21_V_per_m2": -1.87, "asymmetry": 0.39, "isotope": "59Co", "quadrupole_coupling_size_MHz": 19.0, "highest_NQR_line_MHz": 4.01}, "Ga": {"Vzz_1e21_V_per_m2": 6.78, "asymmetry": 0.0, "Vzz_axis": "along ⟨111⟩", "isotope": "69Ga", "quadrupole_coupling_size_MHz": 28.0, "highest_NQR_line_MHz": 14.0}}}, "ground_state": {"method": "r²SCAN", "program": "dft", "energy_above_hull_meV_per_atom": 95, "magnetic_order": "ferromagnetic"}, "notes_on_the_results": {"notes": ["Among the atoms of Ga, Vzz lies along 4 different directions.", "By Löwdin's projections, Ga's p orbital along the axis of Vzz holds 0.95 electrons, and the two across it 0.94 each on average. These counts move charge from anions to cations, so they compare only between sites with like neighbours, and to about 0.03 electron. In our tests an imbalance of under 0.2 electron followed the gradient poorly.", "At Hf and Co, a coarser mesh of k-points may change the gradient by up to a quarter, or by 0.04 × 10²¹ V/m² where it is small."]}, "run_times": {"this_property": ["r²SCAN single point with electric field gradients, 2 runs (22 atoms, spin-polarised): 43 s (9×9×9 k-mesh) and 79 s (7×7×7 k-mesh) on 16 vCPUs.", "r²SCAN single point (22 atoms, 7×7×7 k-mesh, spin-polarised): 81 s on 16 vCPUs (Intel Xeon).", "Together these used 54 vCPU-minutes."]}}